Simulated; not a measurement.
{"formula": "La2Mg4NiRu", "space_group": "Amm2", "property": "electric field gradients and quadrupole couplings", "method": {"name": "r²SCAN", "program": "our DFT code", "known_error": "In our tests on 74 crystals, 83 quadrupole couplings of various elements lay typically 10% from the measured ones, and within 25% four times in five, though small ones can be far off."}, "notes": ["The gradients are for atoms at rest. Vzz is the tensor's principal value of largest size. A coupling is the size of eQVzz/h, for the isotope's tabulated quadrupole moment Q (Stone, IAEA, INDC(NDS)-0833, 2021). A site's number counts its element's sites in the structure's order.", "The gradient at Ni is less sure than the known error says. In our repeats of gradients over 0.3 × 10²¹ V/m² that passed our other checks, our DFT code's and VASP's sizes differed by over a quarter at 17 of 48 sites of Ni and 12 of 44 of Ir, against 4% of all others."], "caution": "Some of these results are doubtful; see the notes after them.", "structure": {"cell": {"a": 8.758, "b": 3.983, "c": 10.411}, "sites": [["La", "2a", 0, 0, 0], ["La", "2b", 0.5, 0, 0.1404], ["Mg", "4c", 0.1917, 0, 0.7223], ["Mg", "4c", 0.3064, 0, 0.4146], ["Ni", "2a", 0, 0, 0.3013], ["Ru", "2b", 0.5, 0, 0.8221]], "relaxed_in": "r²SCAN", "starting_structure": "a calculated one from the Open Quantum Materials Database"}, "values": {"sites": {"La1": {"Vzz_1e21_V_per_m2": 1.61, "asymmetry": 0.29, "Vzz_axis": "along a", "isotope": "139La", "quadrupole_coupling_size_MHz": 8.02, "highest_NQR_line_MHz": 1.7}, "La2": {"Vzz_1e21_V_per_m2": 5.0, "asymmetry": 0.91, "Vzz_axis": "along b", "isotope": "139La", "quadrupole_coupling_size_MHz": 24.9, "highest_NQR_line_MHz": 4.86}, "Mg1": {"Vzz_1e21_V_per_m2": -1.29, "asymmetry": 0.15, "isotope": "25Mg", "quadrupole_coupling_size_MHz": 6.22, "highest_NQR_line_MHz": 1.86}, "Mg2": {"Vzz_1e21_V_per_m2": 0.88, "asymmetry": 0.16, "isotope": "25Mg", "quadrupole_coupling_size_MHz": 4.23, "highest_NQR_line_MHz": 1.26}, "Ni": {"Vzz_1e21_V_per_m2": -4.52, "asymmetry": 0.84, "isotope": "61Ni", "quadrupole_coupling_size_MHz": 17.7, "highest_NQR_line_MHz": 9.85}, "Ru": {"Vzz_1e21_V_per_m2": -13.4, "asymmetry": 0.18, "isotope": "101Ru", "quadrupole_coupling_size_MHz": 149, "highest_NQR_line_MHz": 44.3}}}, "ground_state": {"method": "r²SCAN", "program": "our DFT code", "energy_above_hull_meV_per_atom": 28, "magnetic_order": "none"}, "notes_on_the_results": {"notes": ["At Mg1, Mg2, Ni and Ru, a coarser mesh of k-points may change the gradient by up to a quarter, or by 0.04 × 10²¹ V/m² where it is small.", "Where the asymmetry is near 1, Vzz's sign and axis say little."]}, "run_times": {"this_property": ["Our DFT code, r²SCAN single point with electric field gradients, 2 runs (8 atoms): 22 s (1,024 k-points) and 36 s (2,304 k-points) on 16 vCPUs (AMD EPYC)."]}}